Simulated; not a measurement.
{"formula": "Y3Au", "space_group": "Cmcm", "property": "magnetic ground state among collinear orders", "method": {"name": "r²SCAN", "program": "dft", "known_error": "On metals with no moment on V to Ni or in an f shell in our tests, it told rightly whether a magnet has a net moment or is an antiferromagnet in 4 of 7, gave moments to 7 of 18 that have no magnetic order, and made weak magnets' moments several times too large. Its competing phases and elements may have used any of our builds. Put on one zero, their energies agreed within 0.13 meV per atom in nine of ten, but about one magnetic run in fifty ended in another state."}, "notes": ["The moments are spins alone, and a site's is that within a sphere whose radius is about 0.4 of its atom's shortest bond.", "A label such as Y1 counts that element's sites, in the structure's order.", "The values with spin–orbit coupling rest on a further run, with no atom moved and the spins started along c. All the others leave it out.", "The polarisation is averaged over about 0.1 eV.", "r²SCAN can give a metal moments that are too large, or that the real one lacks, and can choose the wrong order."], "caution": "Some of these results are doubtful; see the notes after them.", "values": {"magnetic_order": "ferromagnetic", "kind_of_order_is_decided_in_this_method": true, "net_moment_μB_per_formula_unit": 1.42, "magnetisation_T": 0.14, "site_moments_μB": {"Y1": 0.21, "Y2": 0.15}, "spin_polarisation_at_fermi_level_percent": 12, "with_spin_orbit": {"sizes_of_spin_moments_μB": {"Y": 0.17}, "net_spin_moment_μB_per_formula_unit": 1.46}, "without_it_on_the_same_k_points": {"sizes_of_spin_moments_μB": {"Y": 0.17}, "net_spin_moment_μB_per_formula_unit": 1.43}, "list_of_orders": [{"order": "parallel spins", "energy_meV_per_magnetic_atom": 0}, {"order": "spins opposed in all of the Y2–Y2 pairs at 3.60 Å and none of the Y1–Y1 pairs at 5.19 Å (0.2 μB on only 1/3 of the Y)", "energy_meV_per_magnetic_atom": 5.8}, {"order": "spins opposed in all of the Y1–Y1 pairs at 5.19 Å (0.3 μB on only 1/3 of the Y)", "energy_meV_per_magnetic_atom": 6.5}]}, "structure": {"cell": {"a": 3.763, "b": 12.571, "c": 9.78}, "sites": [["Y", "4c", 0, 0.0697, 0.25], ["Y", "8f", 0, 0.3625, 0.0605], ["Au", "4c", 0, 0.7551, 0.25]], "relaxed_in": "r²SCAN", "starting_structure": "a calculated one from the Alexandria database"}, "ground_state": {"method": "r²SCAN", "program": "dft", "energy_above_hull_meV_per_atom": 44}, "notes_on_the_results": {"notes": ["By their coarse meshes of k-points, the list's energies can be several meV off.", "Another structure of this formula, one from Alexandria in space group Pnma, lies 20 meV per atom below the crystal.", "This is the lowest state found from 13 collinear starts. The list's distances and energies, per Y, are from rougher runs with fewer k-points, on the structure relaxed from parallel spins. With the two compared states relaxed and with the full k-points, the best other state lies 4.3 meV per Y higher. The list leaves out further states, from +9.7 up."]}}